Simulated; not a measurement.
{"formula": "NaSr2SbBr8", "space_group": "P2/m", "property": "spin–orbit splittings at the band edges", "method": {"name": "r²SCAN with spin–orbit coupling", "program": "dft", "known_error": "In our tests on 11 semiconductors with no atom heavier than tellurium, r²SCAN's split-off energies were typically 5% under the measured ones (in Carrier and Wei, arXiv:cond-mat/0403409), while its gaps are usually too narrow, and its spin splittings have had only one test against measurement (Sakano et al., arXiv:1205.3005)."}, "notes": ["The bands, and so the gap, were made self-consistent with spin–orbit coupling, with no atom moved.", "The crystal has an inversion, which with time reversal keeps every level twofold, so no band's spins are split.", "Coordinates of k are in the reciprocal axes of the conventional cell.", "The remaining notes are on the crystal's structure and ground state.", "The gap of a halide in r²SCAN+rVV10 is typically 25 to 35% too narrow, by our tests.", "With spin–orbit coupling a gap in r²SCAN+rVV10 is usually too narrow, so it needn't be nearer the real one than the gap without."], "structure": {"cell": {"a": 6.63, "b": 8.956, "c": 6.949, "beta": 90.74}, "sites": [["Na", "1a", 0, 0, 0], ["Sr", "2l", 0.5, 0.2442, 0.5], ["Sb", "1b", 0, 0.5, 0], ["Br", "2m", 0.2478, 0, 0.3382], ["Br", "2n", 0.2353, 0.5, 0.3441], ["Br", "4o", 0.2385, 0.267, 0.8582]], "relaxed_in": "r²SCAN+rVV10", "starting_structure": "a calculated one from the Alexandria database"}, "values": {"r²SCAN_gap_without_the_coupling_eV": 2.87, "r²SCAN_gap_with_the_coupling_eV": 2.74, "valence_top_at": "zone-boundary point k = (0.5, 0.5, 0)", "conduction_bottom_at": "zone-boundary point k = (0.5, 0, 0)", "valence_spin_splitting_meV": 0, "valence_spin_splitting_coefficient_α_eV_Å": 0, "conduction_spin_splitting_meV": 0, "conduction_spin_splitting_coefficient_α_eV_Å": 0}, "ground_state": {"method": "r²SCAN+rVV10", "program": "dft", "energy_above_hull_meV_per_atom": 61, "magnetic_order": "none"}, "notes_on_the_results": {"notes": ["Without the coupling, the conduction edge at the zone-boundary point k = (0.5, 0.5, 0) has three levels within 869 meV. With it, the second pair of levels there lies 749 meV higher than the first, and the third 1.04 eV higher. The closest fit to one threefold level has a split-off energy of 487 meV. That doesn't count as a value, since levels so far apart may be unrelated, and fit by chance.", "Without the coupling, the valence edge isn't a threefold level that lies clear of the other bands, so it gets no split-off energy."]}, "run_times": {"this_property": ["r²SCAN single point, 2 runs (12 atoms): 12 s (24 k-points) and 17 s (96 k-points) on 4 vCPUs (Intel Xeon).", "r²SCAN single point with band energies (12 atoms, 24 k-points, bands at 69 k-points): 16 s on 16 vCPUs (Intel Xeon).", "r²SCAN single point with band energies (12 atoms, 24 k-points, bands at 15 k-points): 20 s on 4 vCPUs (Intel Xeon).", "r²SCAN+SOC single point with band energies (12 atoms, 24 k-points, with a search for the band edges over many further k-points): 24 s on 16 vCPUs (Intel Xeon).", "Together these used 14 vCPU-minutes."]}}